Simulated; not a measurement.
{"formula": "TaIrSi", "space_group": "Pnma", "property": "plasma frequency and Fermi velocity", "method": {"name": "r²SCAN", "program": "The DFT code and BoltzTraP2 26.3.1", "known_error": "In our tests on 28 metals, its plasma frequencies missed the measured ones by 13% in the median and were mostly too high, most of all in the magnets Fe and FeSn, at 1.7 and 2.6 times the measured."}, "notes": ["BoltzTraP2 interpolated the bands from 216 irreducible k-points. The sums over the Fermi surface are at 300 K, without spin–orbit coupling. The plasma frequency is Drude's, unscreened. All electrons are taken to have one mean free path λ, which isn't calculated. Correlations that make electrons heavier are left out."], "values": {"plasma_frequency_eV": 1.93, "rms_fermi_velocity_1e5_m_per_s": 3.45, "resistivity_times_mean_free_path_1e-16_ohm_m2": 47.5, "lowest_plasma_frequency_eV": 1.63, "highest_plasma_frequency_eV": 2.24, "resistivity_times_mean_free_path_along_best_axis_1e-16_ohm_m2": 35.4, "resistivity_times_mean_free_path_along_worst_axis_1e-16_ohm_m2": 62.7}, "structure": {"cell": {"a": 6.401, "b": 3.78, "c": 7.276}, "sites": [["Ta", "4c", 0.024, 0.25, 0.1715], ["Ir", "4c", 0.145, 0.25, 0.5654], ["Si", "4c", 0.2685, 0.25, 0.8758]], "relaxed_in": "r²SCAN", "starting_structure": "a measured one from the Crystallography Open Database"}, "ground_state": {"method": "r²SCAN", "program": "dft", "energy_above_hull_meV_per_atom": 0, "magnetic_order": "none"}, "notes_on_the_results": {"notes": ["The plasma frequency is 2.24 eV along b, 1.86 along a and 1.63 along c, with a root mean square of 1.93.", "The resistivity times λ is 35.4 × 10⁻¹⁶ Ω m² along b, 52.6 along a and 62.7 along c, with a harmonic mean of 47.5."]}, "run_times": {"this_property": ["r²SCAN single point with band energies, 3 runs (12 atoms, 270 k-points): from 7 s (bands at 90 k-points) to 16 s (bands at 320 k-points) on 16 vCPUs (AMD EPYC), summing to 36 s.", "BoltzTraP2, band interpolation and Boltzmann transport, 2 runs (12 atoms): 3 s (5 bands, 90 irreducible k-points) and 3 s (6 bands, 216 irreducible k-points) on 4 vCPUs (AMD EPYC).", "Together these used 10 vCPU-minutes."]}}